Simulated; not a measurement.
{"material": "amorphous SiO₂/largely crystalline HfO₂ with an oxide layer of 75% Tc and 25% Ge", "family": "dipole layers between amorphous silica and largely crystalline hafnia", "design": {"dopant": "Ge", "codopant": "Tc", "share": 75}, "added_cations_1e14_per_cm2": {"Ge": 1.81, "Tc": 5.44}, "method": "Learned potentials made this structure. NEP89 quenched the two films, and PET-MAD relaxed them, and then, with every mass set to 25 u, melted the middle of the stack at 5000 K, held it at 3200 K for 4.5 ps, cooled it to 1400 K in 9 ps and then to 100 K, and relaxed it. r²SCAN at 500 eV (PAW, Γ point, dipole correction) then relaxed it for up to 12 steps, towards 0.12 eV/Å. Atoms tagged 0 stayed where the potentials put them, and those tagged 2 moved as one body. The undoped stacks' and crystalline oxides' values were calculated beforehand in the DFT code, with the same PAW files. A threshold shift is the vacuum step of a blank, which is the same stack with a layer of HfO₂, less this stack's. In trials with Tc alone, no chain of bonds joined the silica to the hafnia in 8 of 11 cells. The shift of such a cell is that of two separate faces with the oxide between them, and not of a bonded gate stack.", "check_against_measurements": "This method missed its check: for six elements, differences between mean shifts were 0.32 V off, where 0.25 was allowed and predicting no change gives 0.44. That supports a large change's direction, and not its size. The other quantities are unchecked. No measured shift was compared for Ge. No measured shift was compared for Tc.", "limits": "There is no silicon channel, gate metal or fixed charge, and the layer was put at the interface by hand. The potentials have no explicit long-range electrostatics. PET-MAD's energies favour large dipoles more than r²SCAN's do, so it probably exaggerates differences between layers. The slab's free faces can set its gap. The melt's height is fixed by an assumed volume for each oxide, which the added thickness mostly repeats.", "note": "This is one small glass. Its step scatters from glass to glass by 0.6 to 1.2 V, depending on the layer, so only the mean of many is a prediction. A state's shares are as the DFT code divides it among the atoms, and another division would give other shares.", "zero_of_the_shifts": "The blank only adds HfO₂ to HfO₂, which should shift nothing, yet its vacuum step lies 0.26 ± 0.05 V from that of the stack with no layer, for an unknown cause. So the zero of these shifts is unsure by about that much, and those from the blank were mostly more negative than the measured ones.", "r2SCAN": {"vacuum_step_hafnia_less_silica_eV": -1.662, "slab_gap_eV": 1.022, "highest_filled_state_shares": {"O": 0.93, "Si": 0.0, "Hf": 0.06, "Ge": 0.0, "Tc": 0.0}, "lowest_empty_state_shares": {"O": 0.48, "Si": 0.0, "Hf": 0.02, "Ge": 0.01, "Tc": 0.48}, "threshold_shift_V": 0.386, "largest_force_left_eV_per_angstrom": 0.873, "dopants": {"Ge": {"effective_coordination_number": 3.87, "oxygen_bond_angstrom": 1.753, "share_of_its_oxygens_on_Si": 0.12, "share_of_its_oxygens_on_Hf": 0.5}, "Tc": {"effective_coordination_number": 4.03, "oxygen_bond_angstrom": 1.729, "share_of_its_oxygens_on_Si": 0.12, "share_of_its_oxygens_on_Hf": 0.31}}, "Si_O_Si_bridges": 44, "oxygens_on_one_Si": 8, "O_O_bonds": 0}, "structure_from_the_learned_potentials": {"cell_angstrom": [10.5, 10.5, 32.0], "elements": "O O O O O O Si O Si Si Si O O O O O Si Si Si O O O O O O Si Si Si O O O Si O O O O Si O O O O Si O O O O Si Si O O Si Si O O Si O O O O O Si Si Si Si O O O Si O O O Si O O Hf O O Hf Hf Hf O O O Hf O O O O Hf O O O Hf O O Hf O O O O Hf O Hf O O Hf O O O O O O Hf Hf Hf O Hf Hf O O O Hf Hf O Hf O O O Hf O Hf O O O O O O O O Hf Hf O O Hf O Ge Tc O O O O O O O Tc O O O O O O O Tc O Tc Tc O O O Tc O O Ge O O O O", "tags": "010001100100101110101101100111011110100001101111011100001100000110101010222211121121122122122121222111221222211122111111122211121211212121222211111111111111111111111111111111111", "positions_angstrom": [[2.609, 7.785, 8.44], [6.588, 6.133, 11.583], [5.663, 5.964, 8.657], [4.306, 8.141, 6.491], [8.296, 1.01, 6.328], [8.005, 8.368, 11.913], [9.062, 1.01, 12.252], [8.242, 5.737, 7.652], [5.286, 4.387, 8.59], [0.274, 5.719, 11.22], [10.488, 8.053, 6.605], [6.395, 3.799, 7.581], [3.223, 2.883, 12.007], [2.153, 3.563, 5.871], [5.527, 3.979, 10.164], [1.124, 9.667, 9.78], [2.753, 4.367, 11.536], [8.825, 5.439, 6.165], [1.24, 8.088, 9.309], [3.838, 4.085, 7.928], [4.384, 1.208, 10.113], [4.926, 7.045, 15.214], [0.274, 1.742, 6.161], [8.546, 2.504, 12.325], [3.344, 6.469, 17.832], [6.728, 1.001, 6.658], [0.624, 3.317, 6.406], [3.096, 0.079, 14.031], [8.028, 6.993, 9.746], [9.475, 0.368, 10.841], [6.477, 1.127, 8.286], [5.576, 0.312, 9.447], [3.998, 5.397, 11.686], [6.381, 10.06, 10.674], [5.515, 1.532, 12.387], [6.797, 8.0, 7.676], [0.903, 3.508, 9.521], [1.538, 8.068, 6.088], [9.853, 0.628, 8.356], [2.889, 5.972, 6.416], [6.051, 10.086, 6.234], [5.285, 8.506, 14.658], [0.898, 1.927, 9.945], [4.785, 4.361, 5.512], [3.305, 0.294, 12.432], [2.324, 4.129, 9.981], [4.079, 1.525, 11.701], [0.151, 0.486, 9.743], [9.567, 6.902, 5.867], [10.324, 4.49, 10.24], [6.896, 9.514, 12.131], [8.007, 6.87, 11.347], [9.976, 4.324, 5.836], [4.895, 9.647, 8.556], [7.15, 6.618, 8.469], [6.222, 2.207, 5.674], [4.066, 9.54, 14.798], [0.991, 7.025, 10.51], [7.487, 4.775, 5.402], [0.604, 3.731, 7.96], [3.409, 4.463, 6.394], [5.507, 8.925, 7.238], [6.265, 3.812, 5.96], [5.548, 4.9, 11.562], [5.836, 8.827, 13.155], [0.049, 7.833, 8.257], [4.382, 1.789, 17.494], [2.859, 7.511, 6.856], [9.376, 6.183, 11.903], [9.984, 9.557, 6.256], [7.745, 0.209, 12.888], [9.77, 0.587, 6.749], [8.805, 3.636, 24.584], [1.812, 8.887, 24.59], [7.056, 10.3, 25.069], [3.556, 1.241, 26.598], [9.954, 0.363, 18.107], [5.436, 0.79, 22.243], [3.73, 2.586, 19.201], [5.307, 2.388, 26.172], [0.098, 0.794, 20.583], [6.506, 2.325, 22.74], [3.561, 8.932, 26.549], [8.746, 9.122, 22.535], [0.044, 3.601, 20.52], [1.809, 6.165, 24.781], [7.058, 6.491, 26.593], [0.021, 4.999, 22.93], [7.057, 5.05, 25.067], [1.808, 3.637, 24.586], [3.91, 7.756, 20.145], [5.311, 3.634, 24.585], [3.557, 10.3, 25.072], [2.659, 3.959, 20.276], [8.807, 8.885, 24.587], [1.758, 0.431, 22.239], [0.059, 6.491, 26.595], [5.306, 0.913, 24.783], [7.058, 1.242, 26.593], [1.934, 6.142, 21.233], [3.458, 5.74, 19.675], [7.087, 5.022, 22.915], [8.807, 2.388, 26.169], [3.559, 3.682, 26.543], [3.722, 7.474, 22.936], [1.81, 7.636, 26.173], [1.808, 0.914, 24.782], [0.057, 1.242, 26.596], [3.56, 6.489, 26.594], [10.485, 10.221, 22.966], [0.674, 5.48, 18.626], [1.956, 9.513, 18.786], [0.058, 10.302, 25.072], [3.558, 5.05, 25.067], [8.79, 5.955, 22.355], [8.125, 3.753, 14.76], [5.451, 3.939, 22.348], [4.666, 5.603, 16.689], [1.84, 1.967, 18.482], [1.368, 10.379, 16.315], [5.966, 4.09, 12.87], [5.308, 7.637, 26.169], [1.808, 2.388, 26.171], [0.057, 8.933, 26.547], [5.295, 7.59, 21.84], [3.62, 0.288, 23.01], [8.074, 1.654, 20.005], [8.808, 0.912, 24.781], [1.768, 7.576, 22.573], [5.306, 8.885, 24.584], [6.836, 2.474, 13.464], [4.056, 4.024, 15.742], [5.308, 6.162, 24.779], [8.819, 5.719, 20.338], [7.055, 8.933, 26.543], [4.891, 2.422, 20.92], [7.058, 3.684, 26.545], [8.575, 7.919, 17.284], [0.055, 3.684, 26.542], [0.058, 5.052, 25.068], [8.808, 7.637, 26.172], [8.809, 6.164, 24.781], [3.59, 4.531, 22.959], [1.766, 4.185, 22.161], [4.531, 9.776, 18.394], [4.418, 2.3, 15.829], [8.081, 5.306, 15.506], [10.086, 7.552, 22.504], [5.186, 9.547, 21.051], [7.084, 10.216, 22.907], [4.53, 4.353, 18.552], [1.424, 5.068, 12.208], [8.735, 9.41, 20.456], [10.328, 0.718, 13.216], [7.099, 8.697, 17.384], [9.808, 1.248, 15.665], [6.056, 7.613, 18.171], [1.641, 9.853, 14.056], [5.997, 1.976, 15.195], [6.486, 9.068, 15.725], [1.999, 9.072, 21.374], [6.764, 5.343, 16.706], [0.077, 10.46, 14.894], [9.586, 5.624, 16.171], [9.18, 0.434, 19.711], [3.582, 9.509, 19.727], [7.759, 6.496, 14.361], [7.36, 10.104, 18.318], [1.561, 2.293, 22.155], [9.895, 4.653, 19.351], [7.413, 7.554, 22.234], [9.574, 9.132, 15.011], [1.311, 0.453, 17.935], [5.131, 5.722, 21.025], [3.19, 1.494, 14.827], [3.169, 0.638, 20.401], [9.05, 3.765, 18.204]]}, "structure_after_r2SCAN": {"cell_angstrom": [10.5, 10.5, 32.0], "elements": "O O O O O O Si O Si Si Si O O O O O Si Si Si O O O O O O Si Si Si O O O Si O O O O Si O O O O Si O O O O Si Si O O Si Si O O Si O O O O O Si Si Si Si O O O Si O O O Si O O Hf O O Hf Hf Hf O O O Hf O O O O Hf O O O Hf O O Hf O O O O Hf O Hf O O Hf O O O O O O Hf Hf Hf O Hf Hf O O O Hf Hf O Hf O O O Hf O Hf O O O O O O O O Hf Hf O O Hf O Ge Tc O O O O O O O Tc O O O O O O O Tc O Tc Tc O O O Tc O O Ge O O O O", "tags": "010001100100101110101101100111011110100001101111011100001100000110101010222211121121122122122121222111221222211122111111122211121211212121222211111111111111111111111111111111111", "positions_angstrom": [[2.609, 7.785, 8.44], [6.589, 6.148, 11.58], [5.663, 5.964, 8.657], [4.306, 8.141, 6.491], [8.296, 1.01, 6.328], [7.986, 8.396, 11.91], [9.004, 1.172, 12.217], [8.242, 5.737, 7.652], [5.286, 4.387, 8.59], [0.263, 5.741, 11.21], [10.488, 8.053, 6.605], [6.395, 3.799, 7.581], [3.25, 2.963, 11.959], [2.153, 3.563, 5.871], [5.524, 3.988, 10.169], [1.134, 9.68, 9.765], [2.744, 4.438, 11.495], [8.825, 5.439, 6.165], [1.242, 8.098, 9.299], [3.838, 4.085, 7.928], [4.394, 1.22, 10.117], [4.911, 7.286, 15.188], [0.274, 1.742, 6.161], [8.325, 2.605, 12.152], [3.339, 6.899, 17.825], [6.728, 1.001, 6.658], [0.624, 3.317, 6.406], [3.065, 0.317, 14.048], [8.026, 7.011, 9.745], [9.584, 0.424, 10.926], [6.477, 1.127, 8.286], [5.58, 0.324, 9.43], [3.976, 5.486, 11.612], [6.44, 10.14, 10.648], [5.46, 1.525, 12.456], [6.797, 8.0, 7.676], [0.898, 3.53, 9.513], [1.538, 8.068, 6.088], [9.853, 0.628, 8.356], [2.889, 5.972, 6.416], [6.051, 10.086, 6.234], [5.256, 8.727, 14.596], [0.938, 1.947, 9.925], [4.785, 4.361, 5.512], [3.202, 0.414, 12.435], [2.306, 4.195, 9.952], [4.063, 1.578, 11.682], [0.179, 0.511, 9.731], [9.567, 6.902, 5.867], [10.312, 4.493, 10.251], [6.928, 9.589, 12.102], [8.0, 6.897, 11.343], [9.976, 4.324, 5.836], [4.895, 9.647, 8.556], [7.15, 6.618, 8.469], [6.222, 2.207, 5.674], [4.035, 9.757, 14.775], [0.989, 7.04, 10.505], [7.487, 4.775, 5.402], [0.604, 3.731, 7.96], [3.409, 4.463, 6.394], [5.507, 8.925, 7.238], [6.265, 3.812, 5.96], [5.514, 4.954, 11.53], [5.787, 8.978, 13.086], [0.049, 7.833, 8.257], [4.123, 2.184, 17.536], [2.859, 7.511, 6.856], [9.37, 6.212, 11.897], [9.984, 9.557, 6.256], [7.796, 0.252, 12.891], [9.77, 0.587, 6.749], [8.633, 4.179, 24.622], [1.64, 9.43, 24.629], [6.884, 10.843, 25.107], [3.384, 1.784, 26.636], [9.952, 0.693, 18.16], [5.276, 1.346, 22.267], [3.627, 3.095, 19.258], [5.135, 2.931, 26.21], [-0.267, 1.506, 20.668], [6.348, 2.85, 22.814], [3.389, 9.475, 26.587], [8.575, 9.683, 22.575], [-0.075, 4.262, 20.526], [1.637, 6.708, 24.819], [6.886, 7.034, 26.631], [-0.102, 5.553, 22.951], [6.885, 5.593, 25.106], [1.636, 4.18, 24.625], [3.845, 8.26, 20.244], [5.139, 4.177, 24.623], [3.385, 10.843, 25.11], [2.521, 4.541, 20.174], [8.635, 9.428, 24.625], [1.599, 0.982, 22.399], [-0.113, 7.034, 26.634], [5.134, 1.456, 24.822], [6.886, 1.785, 26.632], [1.847, 6.699, 21.225], [3.454, 6.243, 19.676], [6.937, 5.567, 22.975], [8.635, 2.931, 26.207], [3.387, 4.226, 26.581], [3.525, 7.986, 23.042], [1.638, 8.179, 26.211], [1.636, 1.458, 24.821], [-0.115, 1.786, 26.634], [3.388, 7.032, 26.632], [10.283, 10.826, 23.011], [0.312, 6.215, 18.603], [1.97, 9.992, 18.919], [-0.114, 10.844, 25.11], [3.386, 5.593, 25.105], [8.64, 6.504, 22.446], [8.075, 3.855, 14.727], [5.3, 4.484, 22.418], [4.626, 5.913, 16.696], [1.677, 2.364, 18.763], [1.493, 10.732, 16.442], [5.835, 4.153, 12.881], [5.136, 8.18, 26.207], [1.636, 2.93, 26.209], [-0.115, 9.476, 26.585], [5.152, 8.095, 22.03], [3.48, 0.832, 23.07], [7.804, 2.101, 19.653], [8.636, 1.455, 24.819], [1.604, 8.118, 22.576], [5.134, 9.428, 24.622], [6.742, 2.584, 13.474], [3.994, 4.331, 15.765], [5.136, 6.705, 24.817], [8.577, 6.284, 20.424], [6.883, 9.476, 26.582], [4.768, 3.039, 20.976], [6.886, 4.227, 26.583], [8.603, 8.153, 17.207], [-0.117, 4.227, 26.58], [-0.114, 5.595, 25.107], [8.636, 8.18, 26.21], [8.637, 6.707, 24.819], [3.406, 5.062, 22.975], [1.619, 4.736, 22.098], [4.57, 10.161, 18.413], [4.327, 2.602, 15.852], [8.034, 5.448, 15.411], [9.937, 8.12, 22.526], [5.097, 9.993, 21.164], [6.924, 10.777, 22.942], [4.545, 4.809, 18.594], [1.416, 5.094, 12.201], [8.524, 9.977, 20.49], [10.195, 1.275, 13.345], [7.143, 8.962, 17.251], [10.51, 2.184, 15.827], [6.047, 7.932, 18.032], [1.526, 10.236, 14.165], [5.909, 2.212, 15.265], [6.517, 9.298, 15.592], [1.881, 9.698, 21.47], [6.736, 5.578, 16.622], [0.181, 11.196, 15.014], [9.544, 5.795, 16.041], [9.01, 0.944, 19.656], [3.59, 9.976, 19.736], [7.686, 6.585, 14.227], [7.372, 10.411, 18.126], [1.653, 2.806, 21.956], [9.661, 5.282, 19.387], [7.27, 8.1, 22.362], [9.395, 10.21, 15.428], [1.291, 0.91, 17.99], [5.036, 6.259, 21.122], [3.168, 1.757, 14.789], [3.409, 1.125, 20.372], [8.8, 4.35, 18.288]]}, "run_times": ["melt and quench of 2 cells with the learned potential PET-MAD, 64 runs (177 atoms): 2,318 to 9,558 s each on 4 vCPUs (AMD EPYC, Intel Xeon).", "r²SCAN relaxation, 124 runs (177 atoms): 171 to 2,116 s each on 16 vCPUs (AMD EPYC, Intel Xeon).", "HSE06 single point, 3 runs (177 atoms): 938 to 993 s each on 16 vCPUs (AMD EPYC)."]}